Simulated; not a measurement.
{"formula": "AgCd2GaS4", "space_group": "Pmn2_1", "property": "each d shell's own U and V, and the gap and moments with them", "method": {"name": "linear response for U and V, starting from the crystal as relaxed in r²SCAN", "program": "dft", "settings": {"element": "Ag"}, "run_in": "PBEsol+U+V", "as_run": ["Linear response in the DFT code, in PBEsol, gives this crystal no U. Ag has a full d shell, with every orbital at least 98% filled, and a full shell barely responds to a shift of its levels, so that a U from it would mean nothing."], "in_general": "U, the repulsion within a d shell, and V, that with the ligands' p shells, come from their occupations' response to shifted levels, self-consistently in PBEsol, on the ground state's structure and magnetic order. A U belongs to its functional and orbitals, here the 2+ ions'. Gaps missed measured ones by 0.7 eV on average. A 3d oxide's valence top can be falsely O p, as in LiCoO₂. The DFT code calculates the states, their responses and each U and V. Our own scripts take means, gaps and orbitals' shares from its outputs, and the middle of any V that it gives only as a range."}, "values": {"mean_U_by_linear_response_in_eV": null, "mean_V_to_the_ligands_by_linear_response_in_eV": null, "band_gap_by_PBEsol+U+V_in_eV": null, "largest_moment_of_an_atom_by_PBEsol+U+V_in_μB": null, "d_share_of_the_valence-band_top_by_PBEsol+U+V_in_%": null}, "structure": {"cell": {"a": 8.178, "b": 6.926, "c": 6.631}, "sites": [["Ag", "2a", 0, 0.1596, 0], ["Cd", "4b", 0.2472, 0.3239, 0.496], ["Ga", "2a", 0, 0.8228, 0.4998], ["S", "2a", 0, 0.1338, 0.6146], ["S", "2a", 0, 0.8201, 0.1557], ["S", "4b", 0.2324, 0.6749, 0.6125]], "relaxed_in": "r²SCAN", "starting_structure": "a measured one from the Crystallography Open Database"}, "notes_on_the_results": {"notes": ["Linear response in the DFT code, in PBEsol, gives this crystal no U. Ag has a full d shell, with every orbital at least 98% filled, and a full shell barely responds to a shift of its levels, so that a U from it would mean nothing."]}, "run_times": {"this_calculation": ["PBEsol+U+V ground state (16 atoms, 4 k-points): 4 s on 16 vCPUs (Intel Xeon)."]}}